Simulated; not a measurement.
{"formula": "BaSr3Ge2", "space_group": "Pmc2_1", "property": "Seebeck coefficient against doping and temperature", "of": {"carriers": "holes"}, "method": {"name": "Boltzmann equation at a constant relaxation time, on HSE06's bands with spin–orbit coupling, as our own script fitted them to its levels and r²SCAN's", "program": "The DFT code and BoltzTraP2 26.3.1", "known_error": "In our tests on 16 doped crystals with gaps under 1 eV in r²SCAN, it missed 66 measured coefficients by 20 μV/K in the median, and nine in ten by under 70. Our checks add no k-points between the lines that a note describes, so a value can occasionally be off by several times what they show, above all where many bands cross near an edge, as in a supercell."}, "notes": ["The undoped values hang on the gap, and the coefficient above all on the assumption that electrons and holes have the same relaxation time. At 300 K they hold only for a perfect crystal, since a real one's defects can outnumber so few carriers.", "Each mass is that of one parabolic band with as many holes and the same conductivity or Seebeck coefficient. Those are of the holes alone, and count the undoped crystal's own among them.", "The values without an axis are for grains of all orientations side by side.", "While one sign of carrier conducts, the coefficient depends on how the relaxation time changes with energy, and not on its length. The second set of values has scattering in proportion to the density of states, which in doped crystals missed measurements by more, nearly always falling short, and sometimes had the wrong sign.", "The highest power factor is sought among the dopings of 10¹⁷ to 10²¹ per cm³ that give the coefficient the carriers' own sign, and leave the Fermi level within 0.5 eV of the gap.", "Doping only moves the Fermi level in the static crystal's bands, which is crude at 10²¹ per cm³. Phonon drag and polarons are left out, and whether the crystal can be so doped or so heated isn't calculated."], "caution": "Some of these results are doubtful; see the notes after them.", "values": {"net_doping_per_cm3": [1e+18, 1e+19, 1e+20, 1e+21], "seebeck_coefficient_microvolt_per_K": {"300 K": [421, 229, 83, 45], "600 K": [498, 347, 177, 84], "900 K": [-105, 341, 257, 121]}, "seebeck_coefficient_with_scattering_by_density_of_states_microvolt_per_K": {"300 K": [363, 171, 13, -37], "600 K": [311, 261, 80, -36], "900 K": [-286, 58, 145, -6]}, "seebeck_coefficient_by_axis_microvolt_per_K": {"a": {"300 K": [416, 224, 71, 26], "600 K": [487, 328, 153, 57], "900 K": [-92, 323, 228, 93]}, "b": {"300 K": [429, 237, 85, null], "600 K": [478, 389, 233, null], "900 K": [-227, 333, 340, null]}, "c": {"300 K": [454, 266, 141, 48], "600 K": [557, 419, 243, 96], "900 K": [-64, 398, 304, 133]}}, "conductivity_over_relaxation_time_1e18_per_ohm_m_s": {"300 K": [0.08, 0.77, 5.3, 21], "600 K": [0.051, 0.47, 3.8, 17], "900 K": [0.19, 0.3, 2.4, 14]}, "conductivity_over_relaxation_time_by_axis_1e18_per_ohm_m_s": {"a": {"300 K": [0.2, 1.9, 12, 33], "600 K": [0.12, 1.1, 8.2, 28], "900 K": [0.37, 0.62, 4.7, 22]}, "b": {"300 K": [0.013, 0.13, 0.96, null], "600 K": [0.01, 0.09, 0.78, null], "900 K": [0.078, 0.085, 0.66, null]}, "c": {"300 K": [0.025, 0.24, 2.4, 24], "600 K": [0.025, 0.23, 2.3, 18], "900 K": [0.12, 0.2, 1.7, 13]}}, "undoped_seebeck_coefficient_microvolt_per_K": {"300 K": -202, "600 K": -183, "900 K": -191}, "undoped_seebeck_coefficient_with_scattering_by_density_of_states_microvolt_per_K": {"300 K": -708, "600 K": -409, "900 K": -296}, "undoped_seebeck_coefficient_by_axis_microvolt_per_K": {"a": {"300 K": -63, "600 K": -136, "900 K": -178}, "b": {"300 K": -623, "600 K": -387, "900 K": -289}, "c": {"300 K": -524, "600 K": -220, "900 K": -162}}, "undoped_conductivity_over_relaxation_time_1e18_per_ohm_m_s": {"300 K": 3.9e-05, "600 K": 0.02, "900 K": 0.21}, "undoped_conductivity_over_relaxation_time_by_axis_1e18_per_ohm_m_s": {"a": {"300 K": 8.5e-05, "600 K": 0.04, "900 K": 0.41}, "b": {"300 K": 1.3e-05, "600 K": 0.0074, "900 K": 0.092}, "c": {"300 K": 2e-05, "600 K": 0.011, "900 K": 0.13}}, "undoped_carriers_of_each_sign_per_cm3": {"300 K": 190000000000000.0, "600 K": 1.3e+17, "900 K": 1.9e+18}, "fermi_level_below_the_valence_band_top_eV": {"300 K": [-0.06, 0.0, 0.1, 0.27], "600 K": [-0.2, -0.08, 0.05, 0.23], "900 K": [-0.33, -0.21, -0.03, 0.18]}, "conductivity_mass_in_electron_masses": {"300 K": [0.35, 0.37, 0.53, 1.4], "600 K": [0.59, 0.6, 0.75, 1.6], "900 K": [1.1, 1.1, 1.2, 2.1]}, "seebeck_mass_in_electron_masses": {"300 K": [0.57, 0.57, 0.62, 1.5], "600 K": [0.73, 0.74, 0.84, 1.5], "900 K": [1.0, 1.1, 1.1, 1.5]}, "highest_power_factor_over_relaxation_time_1e10_W_per_m_K2_s": {"300 K": 4.6, "600 K": 13, "900 K": 21}, "doping_at_that_power_factor_per_cm3": {"300 K": 3e+19, "600 K": 5e+20, "900 K": 5e+20}, "seebeck_coefficient_at_that_power_factor_microvolt_per_K": {"300 K": 157, "600 K": 106, "900 K": 151}, "gap_of_these_bands_eV": 0.54}, "structure": {"cell": {"a": 5.222, "b": 9.624, "c": 8.385}, "sites": [["Ba", "2a", 0, 0.076, 0], ["Sr", "2a", 0, 0.3323, 0.3714], ["Sr", "2b", 0.5, 0.1735, 0.6665], ["Sr", "2b", 0.5, 0.4254, 0.0426], ["Ge", "2a", 0, 0.3538, 0.7575], ["Ge", "2b", 0.5, 0.1523, 0.2777]], "relaxed_in": "r²SCAN", "starting_structure": "a calculated one from the Alexandria database"}, "ground_state": {"method": "r²SCAN", "program": "dft", "energy_above_hull_meV_per_atom": 4, "magnetic_order": "none"}, "notes_on_the_results": {"notes": ["The bands are r²SCAN's, corrected by a fit to HSE06's own levels at 48 k-points. Near the edges the fit misses a point that is left out of it by about 7 meV, on average.", "The bands have a gap of 0.54 eV, against a gap of 0.37 eV in r²SCAN with spin–orbit coupling. HSE06 was made self-consistent on a thin k-mesh, which can widen a narrow gap by about 0.05 eV.", "Within 0.3 eV of their top, the valence bands have maxima at Γ (one valley), at Γ (one valley, 0.18 eV lower) and at the zone-boundary point k = (0, 0.5, 0) (one valley, 0.28 eV lower). Here k is in the reciprocal axes of the conventional cell. Valleys with a barrier of under 15 meV between them count as one. Where two bands cross, the interpolation can make the crossing look like a valley.", "The sums count the calculated bands' states within 1.2 eV of the band edges, with BoltzTraP2's limit on the Fermi function's argument (fd._FD_XMAX) set to 60. For the second set, our script finds the mean squared velocity at each energy in bins of 0.005 meV, on up to eight randomly shifted k-meshes.", "BoltzTraP2 interpolated the bands from 288 k-points that symmetry leaves distinct, and misses further points near the edges by about 2 meV. The crystal's lattice planes lie up to 9.6 Å apart, so each k-point near a band edge was put on a line of 12 across the zone, at right angles to those planes. As a check, the sums were repeated with lines of half as many, and with a Fourier series that is smoother from one line to the next, each time with other random shifts. That changes the given tables of Seebeck coefficients and conductivities by 5% or less, with a coefficient's size taken as at least 86 μV/K and at most 500. Any that it changes by over 5%, or doesn't give, is null, as is an axis's coefficient wherever its conductivity is. So is any mass or power factor that rests on one, or itself changes by over 10%, or whose best doping isn't settled.", "The undoped crystal's own electrons and holes change the coefficient by 10 μV/K or more up to 10¹⁸ per cm³ at 600 K and up to 10¹⁹ at 900 K, and the second set's often at heavier doping and lower temperature too. Those values, of which some even have their sign reversed, hang on the gap, and on giving electrons and holes the same relaxation time.", "The remaining notes are on the crystal's structure and ground state.", "In r²SCAN, a gap as narrow as this crystal's is often half the real one, or less."]}, "run_times": {"this_property": ["r²SCAN+SOC single point with band energies, 6 runs (12 atoms, 54 k-points): from 19 s (bands at 8 k-points) to 48 s (bands at 38 k-points) on 16 vCPUs (AMD EPYC), summing to 3.3 min.", "Gaussian-process model of a hybrid's correction to the bands, 4 runs: 1 to 3 s each on 4 vCPUs (Intel Xeon), summing to 7 s.", "HSE06+SOC single point with band energies, 3 runs (12 atoms, 8 k-points, light settings): from 3.9 min (bands at 12 k-points) to 6.8 min (bands at 18 k-points) on 16 vCPUs (AMD EPYC), summing to 16 min.", "r²SCAN+SOC single point with band energies, 3 runs (12 atoms, 54 k-points, bands at 72 k-points): 3.5 to 4.3 min each on 16 vCPUs (Intel Xeon), summing to 11 min.", "BoltzTraP2, band interpolation and Boltzmann transport, 3 runs (12 atoms, 30 bands): from 29 s to 37 s (both of those: 288 irreducible k-points) on 4 vCPUs (Intel Xeon), summing to 1.7 min.", "BoltzTraP2, band interpolation and search for valleys (12 atoms, 30 bands, 78 irreducible k-points): 6 s on 4 vCPUs (Intel Xeon).", "Together these used 8.2 vCPU-hours."]}}